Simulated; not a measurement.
{"formula": "Tl2CrCl6", "space_group": "Fm-3m", "property": "magnetic ground state among collinear orders", "method": {"name": "r²SCAN+U+rVV10 (U = 1 eV on Cr)", "program": "dft", "known_error": "On oxides and halides with a U in our tests, it told rightly whether a magnet has a net moment or is an antiferromagnet in 158 of 184, missed measured ordered moments by 0.3 μB on average, and gave an order to 10 of 11 that really have none. Its competing phases and elements may have used any of our builds. Put on one zero, their energies agreed within 0.13 meV per atom in nine of ten, but about one magnetic run in fifty ended in another state."}, "notes": ["The moments are spins alone, and a site's is that within a sphere whose radius is about 0.4 of its atom's shortest bond.", "The values with spin–orbit coupling rest on a further run, with no atom moved and the spins started along c. All the others leave it out.", "The polarisation is averaged over about 0.1 eV.", "Moments that are too large can reverse the polarisation's sign, as they do in iron."], "caution": "Some of these results are doubtful; see the notes after them.", "values": {"magnetic_order": "ferromagnetic", "kind_of_order_is_decided_in_this_method": true, "net_moment_μB_per_formula_unit": 2.0, "magnetisation_T": 0.11, "site_moments_μB": {"Tl": -0.09, "Cr": 2.45, "Cl": -0.08}, "spin_polarisation_at_fermi_level_percent": 91, "with_spin_orbit": {"sizes_of_spin_moments_μB": {"Cr": 2.45}, "net_spin_moment_μB_per_formula_unit": 2.0}, "without_it_on_the_same_k_points": {"sizes_of_spin_moments_μB": {"Cr": 2.45}, "net_spin_moment_μB_per_formula_unit": 2.0}, "list_of_orders": [{"order": "parallel spins", "energy_meV_per_magnetic_atom": 0}, {"order": "spins opposed in 1/4 of the Cr–Cr pairs at 6.72 Å", "energy_meV_per_magnetic_atom": 29}, {"order": "spins opposed in half of the Cr–Cr pairs at 6.72 Å", "energy_meV_per_magnetic_atom": 40}, {"order": "spins opposed in 2/3 of the Cr–Cr pairs at 6.72 Å", "energy_meV_per_magnetic_atom": 61}]}, "structure": {"cell": {"a": 9.503}, "sites": [["Tl", "8c", 0.25, 0.25, 0.25], ["Cr", "4a", 0, 0, 0], ["Cl", "24e", 0.2425, 0, 0]], "relaxed_in": "r²SCAN+U+rVV10 (U = 1 eV on Cr)", "starting_structure": "a calculated one from the Alexandria database"}, "ground_state": {"method": "r²SCAN+U+rVV10", "program": "dft", "energy_above_hull_meV_per_atom": 81}, "notes_on_the_results": {"notes": ["By their coarse meshes of k-points, the list's energies can be several meV off.", "This is the lowest state found from nine collinear starts. The list's distances and energies, per Cr, are from rougher runs with fewer k-points, on the structure relaxed from parallel spins. With the two compared states relaxed and with the full k-points, the best other state of short period (spins opposed in half of the pairs at 6.72 Å) lies 39 meV per Cr higher. An order that turns over less often, as with two layers up and two down, or unevenly, as with one spin in four, lies closer to parallel spins, at +29 meV per Cr in the rougher runs, but isn't counted as the best other state. The list leaves out the state without moments, which lies at +2039.", "The Cr ions lie on a symmetry axis and, by a rough count from the net moment, may have their d level partly filled. Uniform strains that split it led to no clearly lower state, but no run started from a Jahn–Teller distortion that alternates from ion to ion. So r²SCAN+U+rVV10 could have missed a gap that needs such a distortion, or an order of the orbitals or charges.", "The electrons with a U may settle in several states, and this is the lowest that a search found in this cell.", "The minority spin has a gap of 3.52 eV, with the Fermi level within 0.05 eV of its lower edge.", "The crystal comes out as a metal with its U, which suits insulators: a U favours moments, and an order of charges or orbitals that would open a gap can be missed."]}}